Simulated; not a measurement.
{"formula": "TaV3Te8", "space_group": "P-6m2", "property": "plasma frequency and Fermi velocity", "method": {"name": "r²SCAN+rVV10", "program": "The DFT code and BoltzTraP2 26.3.1", "known_error": "In our tests on 28 metals, its plasma frequencies missed the measured ones by 13% in the median and were mostly too high, most of all in the magnets Fe and FeSn, at 1.7 and 2.6 times the measured."}, "notes": ["BoltzTraP2 interpolated the bands from 381 irreducible k-points. The sums over the Fermi surface are at 300 K, without spin–orbit coupling. The plasma frequency is Drude's, unscreened. All electrons are taken to have one mean free path λ, which isn't calculated. Correlations that make electrons heavier are left out.", "These are the figures of the magnetic order that is given, and can change much with that order.", "The remaining notes are on the crystal's structure and ground state.", "r²SCAN+rVV10 can give a metal moments that are too large, or that the real one lacks, and can choose the wrong order."], "caution": "The crystal's structure or ground state is in some doubt; see the notes after the results.", "values": {"plasma_frequency_eV": 1.5, "rms_fermi_velocity_1e5_m_per_s": 2.76, "resistivity_times_mean_free_path_1e-16_ohm_m2": 67.3, "lowest_plasma_frequency_eV": 1.37, "highest_plasma_frequency_eV": 1.56, "resistivity_times_mean_free_path_along_best_axis_1e-16_ohm_m2": 57.9, "resistivity_times_mean_free_path_along_worst_axis_1e-16_ohm_m2": 99.5, "spin_polarisation_of_current_percent": -12}, "structure": {"cell": {"a": 3.65, "c": 27.404}, "sites": [["Ta", "1a", 0, 0, 0], ["V", "1d", "1/3", "2/3", 0.5], ["V", "2g", 0, 0, 0.2522], ["Te", "2g", 0, 0, 0.4374], ["Te", "2h", "1/3", "2/3", 0.0667], ["Te", "2i", "2/3", "1/3", 0.1899], ["Te", "2i", "2/3", "1/3", 0.3149]], "relaxed_in": "r²SCAN+rVV10", "starting_structure": "a calculated one, made by putting other elements into a structure from the Materials Project or the Crystallography Open Database and relaxing it with the learned potential PET-OMat"}, "ground_state": {"method": "r²SCAN+rVV10", "program": "dft", "energy_above_hull_meV_per_atom": 111, "magnetic_order": "ferrimagnetic", "kind_of_order_is_decided_in_this_method": false}, "notes_on_the_results": {"notes": ["The plasma frequency is 1.56 eV in the ab plane and 1.37 along c, with a root mean square of 1.50.", "The resistivity times λ is 57.9 × 10⁻¹⁶ Ω m² in the ab plane and 99.5 along c, with a harmonic mean of 67.3.", "The mean plasma frequency is 0.99 eV for the majority spin and 1.12 eV for the minority spin, which add in squares. In these sums the two spins have 0.17 and 0.13 states per eV and atom, with root-mean-square velocities of 2.45 and 3.11 × 10⁵ m/s. With one relaxation time, the current's spin polarisation is 12%, in favour of the minority spin.", "The remaining notes are on the crystal's structure and ground state.", "Another structure of this formula, one from Alexandria in space group C2, lies 37 meV per atom below the crystal.", "The magnetic order is undecided, since the lowest states are too close to rank with confidence.", "Spin–orbit coupling takes the ground state's density of states at the Fermi level from 0.30 to 0.42 per eV per atom."]}, "run_times": {"this_property": ["r²SCAN+rVV10 single point with band energies, 7 runs (12 atoms, 392 k-points, spin-polarised): from 31 s (bands at 42 k-points) to 4.1 min (bands at 320 k-points) on 16 vCPUs, summing to 13 min.", "BoltzTraP2, band interpolation and Boltzmann transport, 4 runs (12 atoms, 21 bands): from 4 s (42 irreducible k-points) to 5 s (381 irreducible k-points) on 4 vCPUs (AMD EPYC), summing to 18 s.", "Together these used 3.4 vCPU-hours."]}}